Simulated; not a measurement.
{"formula": "Gd4TiO4Se4", "space_group": "C2/m", "property": "Mössbauer parameters", "of": {"nucleus": "155Gd"}, "method": {"name": "r²SCAN", "program": "dft", "known_error": "In our tests its isomer shifts missed 17 measured ones by 0.02 mm/s on average, of a range of 0.7."}, "notes": ["The parameters are for atoms at rest. Velocities are for the γ ray of 86.5 keV. The coupling is eQVzz, for the ground level's tabulated quadrupole moment Q of +1270 mb (Stone, IAEA, INDC(NDS)-0833, 2021). A site's number counts its element's sites in the structure's order.", "The isomer shift is against a source in SmPd₃, from the density at the nucleus by a straight line that is fitted to the measured shifts of 17 sites. Thirteen of those sites are in closely related silicides, and none is in an oxide. In our tests on three metals, Vzz was 0.4 to 1.6 times the measured one.", "Spin–orbit coupling is left out, which can move the gradients at and beside Gd. In our tests it moved some heavy elements' by next to nothing, and Bi's in Bi₂Se₃ by over half.", "The gradients are those of the magnetic state, whose order, uneven filling of the orbitals or slight distortion can give a site a gradient or an asymmetry that the structure's symmetry forbids.", "Where the asymmetry is near 1, the signs and Vzz's axis say little.", "The remaining notes are on the crystal's structure and ground state.", "r²SCAN can choose the wrong magnetic order, or give one to a crystal that really has none."], "caution": "The crystal's structure or ground state is in some doubt; see the notes after the results.", "structure": {"cell": {"a": 15.881, "b": 3.761, "c": 9.699, "beta": 117.85}, "sites": [["Gd", "4i", 0.2233, 0, 0.3258], ["Gd", "4i", 0.475, 0, 0.6689], ["Ti", "2a", 0, 0, 0], ["O", "4i", 0.0517, 0, 0.2204], ["O", "4i", 0.3172, 0, 0.5901], ["Se", "4i", 0.116, 0, 0.6322], ["Se", "4i", 0.3793, 0, 0.984]], "relaxed_in": "r²SCAN", "starting_structure": "a measured one from the Crystallography Open Database"}, "values": {"sites": {"Gd1": {"isomer_shift_mm_per_s": 0.53, "quadrupole_coupling_mm_per_s": 4.55, "Vzz_1e21_V_per_m2": 10.3, "asymmetry": 0.98}, "Gd2": {"isomer_shift_mm_per_s": 0.55, "quadrupole_coupling_mm_per_s": 7.28, "Vzz_1e21_V_per_m2": 16.5, "asymmetry": 0.14, "Vzz_axis": "at 78° to its shortest bond (to O)"}}, "mean_isomer_shift_mm_per_s": 0.54}, "ground_state": {"method": "r²SCAN", "program": "dft", "energy_above_hull_meV_per_atom": 0, "magnetic_order": "antiferromagnetic", "kind_of_order_is_decided_in_this_method": false}, "notes_on_the_results": {"notes": ["At Gd1 the asymmetry is so near 1 that the quadrupole coupling and Vzz have no sign.", "No hyperfine field is given, since in our tests at Eu and Gd its contact part was 3 to 8 times the whole measured field.", "The remaining notes are on the crystal's structure and ground state.", "The magnetic order is undecided, since the lowest states are too close to rank with confidence.", "At its size, the gap in r²SCAN is typically 20 to 40% too narrow, by our tests, and can be under half the real one."]}, "run_times": {"this_property": ["r²SCAN single point with electric field gradients (26 atoms, 96 k-points, spin-polarised): 68 s on 16 vCPUs (AMD EPYC)."]}}